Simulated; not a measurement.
{"property": "XPS core-level shifts at a defect", "host": "Hf₀.₅Zr₀.₅O₂ in hafnia's polar orthorhombic form, with Hf and Zr in alternate (001) planes", "formula": "HfZrO4", "space_group": "Pc", "defect": "Ti on a site of Hf next to Y on a site of Hf", "symbol": "Ti_Hf–Y_Hf(-1)", "charge": -1, "series": ["Core-level shifts of Y in Hf₀.₅Zr₀.₅O₂ in hafnia's polar orthorhombic form, with Hf and Zr in alternate (001) planes", "Core-level shifts of Ti in Hf₀.₅Zr₀.₅O₂ in hafnia's polar orthorhombic form, with Hf and Zr in alternate (001) planes", "Core-level shifts of the host's atoms around a guest on a site of Hf next to Y on a site of Hf in Hf₀.₅Zr₀.₅O₂ in hafnia's polar orthorhombic form, with Hf and Zr in alternate (001) planes"], "method": "Every value is calculated by DFT, and not measured, in the plane-wave PAW program VASP 6.6.1. The cell has 144 sites, on a lattice from r²SCAN in our DFT code, with one mean-value k-point, a cutoff of 410 eV and the PAW files Hf_sv_GW, O, Ti_sv, Y_sv and Zr_sv. The start is the lowest state of this charge in an earlier search of many sites, shapes and spins, in r²SCAN and HSE06. Its relaxation is in the meta-GGA r²SCAN, as a closed shell. That state's bonds, charges and core levels are used to choose at most three atoms, within 5.5 Å of the defect. On that structure, r²SCAN, the screened hybrid HSE06 and the GGA PBEsol give each one's binding energy as the difference of two total energies (ΔSCF), without and with a whole core hole. Its electron leaves the cell, the valence electrons relax, and the atoms and the other core electrons are held. The hole has no spin, and there is no spin–orbit coupling. Such an energy holds a constant of the PAW file, so only its shift is given, from a reference in the same supercell. Our own code aligns each cell with the perfect one by its far atoms' core levels, and takes out the potential of a charged defect's images, as Kumagai and Oba's point charges (Phys. Rev. B 89, 195205) in the crystal's calculated static permittivity. Bader charges are from critic2, with the smooth valence density summed in the whole density's basins, so they can differ from all-electron ones. The warm-ups start from neutral atoms' density, which in a charged cell draws a harmless warning from VASP's mixer (BRMIX).", "definitions": "A positive shift is to a higher binding energy. It's that between two peaks of one sample, with one Fermi level, in the limit of few defects. A defect that moves the Fermi level also moves all the peaks together, which isn't counted. A charged defect's own potential is counted, with no screening by free carriers or by a nearby defect of the other sign. The initial-state part is from the Kohn–Sham core level in the ground state, and the screening part is the rest, which is negative where the electrons screen the hole better than at the reference. The final state is the one that an SCF with a closed shell reached, and there are no satellites, widths or intensities. Few atoms lie beside a dilute defect, so a shift doesn't show that its peak could be seen. A small v is a vacancy.", "lab_check": "This method missed its lab check, whose mark was a mean miss of 25%. On 36 shifts of a host's atom with one or two known bonds changed, r²SCAN's mean miss was 0.63 eV, or 56% of the measured shifts' mean size (59% in HSE06 and 52% in PBEsol). Of the 34 that were measured at 0.3 eV or more, it gave 33 the right sign and 1 almost no shift, but it gave the smaller shift of Si–H in silicon the wrong sign. All are lines of O, C, Si, Ge or As, so no metal's line was checked, and none was measured at a lone defect in a bulk crystal. They are of the same bond at a surface, at an interface or in a film, where its strain, screening and charge differ. Our shift was too large in 13 of the 14 where our defect was charged (mostly O–H), and too small in 15 of the 22 where it was neutral. On 6 shifts between two forms of a guest, mostly in heavily doped or implanted samples, r²SCAN's mean miss was 2.55 eV (89%), with every sign right. Most of that miss is from two shifts in SiO₂ between forms of opposite charge, which it made about 2.5 times too large.", "known_error": "In our tests in r²SCAN, a cell about twice as large moved 35 shifts at 16 charged defects by a mean 0.02 eV (1.5% of their mean size) and at most 0.08, and 12 shifts at 6 neutral ones by a mean 0.04 eV (6%) and at most 0.15, at a deep defect in silicon. A cutoff of 600 eV with harder PAW files for the light elements moved 20 shifts by a mean 0.01 eV (0.7%). Like atoms' core levels in the perfect cells differ by up to 0.04 eV, and mostly by under 0.01, so a shift of under 0.1 eV means little. Searching 61 defects again, with three times the random moves, found a lower state at 7 of their 183 stable charges (4%).", "lines": [{"line": "Y 3d", "atom": "Y1", "which": "the defect's own Y", "neighbours_in_r²SCAN": "7 O at 2.15 to 2.36 Å", "Bader_charge_in_r²SCAN_e": 2.24, "against": "the line of Y_Hf(-1) in the same crystal", "shift_eV": {"r²SCAN": 0.12, "HSE06": 0.13, "PBEsol": 0.12}, "agreement_between_methods": "The three methods agree on the sign. They span 0.01 eV, or 8% of their mean size.", "parts_in_r²SCAN_eV": {"initial_state": 0.14, "screening": -0.02}, "alignment_and_images_included_in_r²SCAN_eV": -0.04, "reference_sites_in_r²SCAN": [{"neighbours": "7 O at 2.16 to 2.35 Å", "Bader_charge_e": 2.24}]}, {"line": "Ti 2p", "atom": "Ti2", "which": "the defect's own Ti", "neighbours_in_r²SCAN": "7 O at 1.82 to 2.50 Å", "Bader_charge_in_r²SCAN_e": 2.31, "against": "the line of Ti_Hf(0) in the same crystal", "shift_eV": {"r²SCAN": -0.26, "HSE06": -0.28, "PBEsol": -0.25}, "agreement_between_methods": "The three methods agree on the sign. They span 0.03 eV, or 11% of their mean size.", "parts_in_r²SCAN_eV": {"initial_state": -0.34, "screening": 0.08}, "alignment_and_images_included_in_r²SCAN_eV": -0.17, "reference_sites_in_r²SCAN": [{"neighbours": "7 O at 1.87 to 2.41 Å", "Bader_charge_e": 2.32}]}, {"line": "O 1s", "atom": "O3", "which": "the O whose bonds the defect changes most, or one of several such, which is on or near a site of its own, 1.8 Å from the nearest part of the defect", "neighbours_in_r²SCAN": "1 Ti at 1.82 Å, 1 Zr at 2.24 Å and 1 Y at 2.34 Å", "Bader_charge_in_r²SCAN_e": -1.23, "against": "the line of O on the same kind of site in the perfect crystal", "shift_eV": {"r²SCAN": -0.18, "HSE06": -0.17, "PBEsol": -0.18}, "shift_from_the_mean_line_of_all_its_sites_eV": {"r²SCAN": -0.4, "HSE06": -0.41, "PBEsol": -0.41}, "agreement_between_methods": "The three methods agree on the sign. They span 0.01 eV, or 6% of their mean size.", "parts_in_r²SCAN_eV": {"initial_state": 0.16, "screening": -0.34}, "alignment_and_images_included_in_r²SCAN_eV": -0.22, "reference_sites_in_r²SCAN": [{"share": 0.25, "neighbours": "2 Hf at 2.12 to 2.24 Å and 2 Zr at 2.15 to 2.26 Å", "Bader_charge_e": -1.34, "shift_from_the_mean_eV": 0.21}, {"share": 0.25, "neighbours": "2 Hf at 2.13 to 2.25 Å and 2 Zr at 2.13 to 2.26 Å", "Bader_charge_e": -1.34, "shift_from_the_mean_eV": 0.23}, {"is_this_atom's": true, "share": 0.25, "neighbours": "2 Hf at 2.04 to 2.13 Å and 1 Zr at 2.17 Å", "Bader_charge_e": -1.32, "shift_from_the_mean_eV": -0.22}, {"share": 0.25, "neighbours": "2 Zr at 2.04 to 2.16 Å and 1 Hf at 2.13 Å", "Bader_charge_e": -1.32, "shift_from_the_mean_eV": -0.22}]}], "structure_in_r²SCAN": {"shape": "One Y lies on a 7-fold site of Hf, with 7 O at 2.15 to 2.36 Å. One Ti lies on a 7-fold site of Hf, with 7 O at 1.82 to 2.50 Å. Those two atoms are 3.76 Å apart.", "largest_force_eV_per_Å": 0.03, "triplet_above_the_closed_shell_at_this_structure_and_k_point_eV": 3.83, "nearest_and_most_shifted_atoms": {"columns": "atom, x, y and z (Å from the defect's middle), Bader charge (e), and initial-state shift (eV; O 1s, Ti 2p, Y 3d and Zr 3d) from its own site in the perfect crystal, or for one of the defect's own atoms from its reference", "rows": ["Y1 -1.373 -1.286 -0.002 +2.24 +0.14", "Ti2 1.373 1.286 0.002 +2.31 -0.34", "O3 0.505 -0.118 -0.773 -1.23 +0.16", "O4 1.815 0.370 1.699 -1.28 +0.08", "O5 3.060 0.376 -0.699 -1.28 -0.05", "O6 2.283 2.651 -1.244 -1.31 -0.06", "O7 -0.033 2.299 1.145 -1.32 -0.13", "O8 -2.297 0.464 -0.839 -1.34 -0.47", "O9 -2.788 -2.396 1.291 -1.35 -0.36", "O10 2.567 2.721 1.241 -1.32 -0.17", "O11 -0.785 -0.344 1.972 -1.32 -0.34", "O12 -0.200 -2.718 -1.327 -1.37 -0.31", "O13 -0.045 -2.742 1.285 -1.34 -0.32", "O14 -2.986 -2.399 -1.322 -1.35 -0.27", "O15 -0.371 2.438 -1.364 -1.31 -0.46", "O16 -3.422 0.336 1.727 -1.34 -0.08", "Zr17 -1.683 1.378 -2.586 +2.66 -0.37", "O18 -2.967 2.805 -1.297 -1.33 -0.28"]}, "references": {"Ti_Hf(0)": "One Ti lies on a 7-fold site of Hf, with 7 O at 1.87 to 2.41 Å.", "Y_Hf(-1)": "One Y lies on a 7-fold site of Hf, with 7 O at 2.16 to 2.35 Å."}, "primitive_cell_Å": ["0.0000 5.0511 0.0000", "-0.0077 0.0000 5.0781", "5.2654 0.0000 -0.0080"], "supercell_matrix": [[-2, 1, -1], [1, -2, -1], [-1, -2, 1]], "nearest_image_Å": 12.5}, "run_times": ["r²SCAN relaxation in VASP, with core levels and a triplet's single point, 3 runs (144 atoms): 928 to 2,182 s each on 16 vCPUs (AMD EPYC, Intel Xeon).", "r²SCAN relaxation of the perfect cell in VASP, with core levels (144 atoms): 748 s on 16 vCPUs (AMD EPYC).", "r²SCAN single point in VASP, and its Bader charges in critic2, 4 runs (144 atoms): 177 to 384 s each on 16 vCPUs (AMD EPYC, Intel Xeon).", "r²SCAN single points without a core hole and with each, in VASP, from a semilocal warm-up, 4 runs (144 atoms): 959 to 2,206 s each on 16 vCPUs (AMD EPYC, Intel Xeon).", "HSE06 single point without a core hole, in VASP, from a semilocal warm-up, 4 runs (144 atoms): 1,276 to 1,858 s each on 16 vCPUs (AMD EPYC, Intel Xeon).", "HSE06 single point with a core hole, in VASP, from a semilocal warm-up, 9 runs (144 atoms): 953 to 10,528 s each on 16 vCPUs (AMD EPYC, Intel Xeon).", "PBEsol single points without a core hole and with each, in VASP, from a semilocal warm-up, 4 runs (144 atoms): 306 to 600 s each on 16 vCPUs (AMD EPYC).", "PBEsol single point without a core hole, in VASP, from a semilocal warm-up (144 atoms): 122 s on 16 vCPUs (AMD EPYC)."]}